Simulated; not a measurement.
{"film": "Ru", "face": "Ru(0001)", "precursor": "Ru3(CO)12", "co_reactants": ["(CH3)2NNH2"], "about": "A calculated cycle of thermal atomic layer deposition (ALD), in growth on one face of the film itself, so it says nothing of nucleation on another material. Its values are calculated, and use a measurement only where they say so. The precursor and the process may never have been tried, and volatility wasn't calculated. * marks an adsorbed species, (g) a gas and (s) a solid. Formulas show which atoms are joined, and no multiple bonds.", "caveat": "In rev-vdW-DF2's tests of this slab with Cl, CO and an adatom, a finer k-mesh than the energies' moved an energy of adsorption by up to 0.01 eV (0.5%), a wider cell (where the site was the same) by 0.01 eV (0.6%), and more held layers by 0.07 eV (3.3%), where the percentages are of those energies' mean size.", "series": ["Thermal ALD on Ru(0001) with (CH3)2NNH2, in which the metal's precursor changes", "Thermal ALD on Ru(0001) from Ru3(CO)12, in which the co-reactant changes", "Thermal ALD from Ru3(CO)12 and (CH3)2NNH2, in which the film or its face changes"], "conditions": "Ru3(CO)12 at 10 Pa for 2 s, then (CH3)2NNH2 at 100 Pa for 10 s, each followed by 5 s in vacuum. Single Ru(CO)4 units are in equilibrium with larger molecules, which are taken to land as such units with no barrier.", "method": {"slab": "The slab was cut from the crystal at rev-vdW-DF2's lattice (a = 2.711, c = 4.276 Å), and is 6.4 Å thick, with its lowest 50% of atoms held.", "dft": "Plane-wave PAW DFT in our DFT code. Each adsorbed fragment and each step was calculated alone on a slab about 11 to 14 Å wide. Learned potentials proposed poses and paths, and rev-vdW-DF2 gave the structures and the adsorbates' harmonic vibrations. r²SCAN+rVV10, optB88-vdW and RPBE are single points on those. optB88-vdW is close kin to rev-vdW-DF2, so their agreement shows little. RPBE has no dispersion, and can leave a molecule unbound on those structures, which acts as a false barrier to its landing, so its kinetics means little for bulky precursors.", "network": "The steps were listed by rule: the loss of each ligand, the scissions of small fragments, chosen transfers of H and of ligands, and the ways to volatile products. A step outside that list may be faster. A metal complex or silane that any of our cycles doses is taken only in the pose in which it lands, even where a step makes it on the face. Some have a form that is lower by 0.2 to about 2 eV, so such a step can be far too slow. A larger ligand breaks down only by the one or two routes that a rough search with the learned potential PET-MAD found easiest, and takes H in one order. That choice matters: for one Ru precursor, adding other cycles' carbon fragments cut the growth 7 to 600 times, and the precursor's own deposition thousands of times.", "rates": "Harmonic transition-state theory, on the adsorbates' own modes less a saddle's lowest, with those under 50 cm⁻¹ raised to that, and ideal gases with their full entropy. There's no tunnelling, and equivalent paths count once. Diffusion and a molecule's landing in its adsorbed state are assumed to have no barrier. An atom joins or leaves a solid, with no barrier, as a bare adatom. On a flat face a lone one usually lies well above the solid, so the last ligand may leave more easily at a real step or island. A metal atom can also do so with one of the face's O, as at a kink, and in a further run with one halogen. Either can give etching, which may or may not be real. Where DFT's layers of a compound film's own elements, or of Al or Zn, gather into islands, atoms also pass straight between those and the solids, which can speed etching as well as growth, though a step's values are a lone adatom's. Other atoms first have to leave theirs.", "simulation": "Our own mean-field rate equations, with 15 sites a nm² and nothing fitted to measurements, ran from the clean face for up to 100 cycles. Residues can go on building up for thousands, so even a growth that isn't marked as still changing may later fall, or stop. By-products never return, one with a metal, Si or B but no C or H leaves no faster than its vapour pressure in that functional allows (where it isn't also a reactant, and the calculated solids and 100 Pa of O2 can make it up; RPBE's is often many powers of ten above the others', and can give false etching), and the face keeps its structure. In a cycle, residues stay on top and block the face, and a solid that their chemical potentials favour is only noted. The precursor was also run by itself, on the steps that all its cycles on this face share, and once more with its metal's carbides, nitrides, oxides and phosphides free to grow and one atomic layer of the film within reach. Any carbon of its own can also become graphite, with no barrier, in a third such run, and in no other. In those three its own O, and its N except on a nitride, are crowded as its other fragments are. No other solid has a surface of its own, so the model can miss the growth of an oxide that ends a real window. The cycles ended sooner only where they repeated exactly, or were very slow to integrate. Any others are marked as still changing if their deposit varied by over 5% plus 0.005 atoms a nm² in the last 30, unless they swing. A swing's mean can depend on the time steps. Bare foreign adatoms that are under 1e-20 a site name no solid, unless the face also holds islands of them, or bare carbon chains.", "crowding": "A fragment's binding weakens as in DFT's layers of it, or of one with the same two or more atoms other than H, and steeply beyond the densest, which a small cell can make too sharp for a large ligand. Any other, and NH3, is raised by the layer's spreading pressure times its van der Waals footprint, and if it's volatile by at most its binding. Any attraction in DFT's layers is left out, unless single atoms gather into islands. A gas with a calculated vapour pressure counts as volatile above 1e-4 Pa, a sharp switch that can itself start or stop the growth. Only this cycle's own layers lend their curves, so another cycle on this face may crowd the same fragment differently. A molecule that may lie on top of the layer takes almost no room, so one that evaporates slowly can pile up past a layer. A metal complex's saddle is raised as its reactants are, and any other by the mean of its two sides. There are no hydrogen bonds between unlike species, so NH3 and H2O are hindered too much. In 5678 of our rev-vdW-DF2 calculations of a fragment or a saddle in a layer of another, made after this rule was chosen, the mean rise was 0.52 eV, and 0.80 eV by this rule, whose mean error was 0.50 eV (77% of the rises' mean size). 40% of those layers were of O, CO, Cl or F, and 75% on pure metals. A full layer can jam, since a step's products need their whole size in it, which can give a false lack of growth. Growth can be very sensitive to those sizes: making one residue 7% smaller cut one cycle's a hundredfold, and giving fragments that differ only in H their own sizes, in place of one, moved some onsets by over 200 K, in several functionals alike. The model also assumes that H crowds only H, that bare metal atoms crowd only each other, that a co-reactant's own O, N, halogen, Si, B, Al or Zn species crowd only each other (but for O beside a halide or oxide precursor), and that all the rest crowd each other. In DFT's layers those groups do crowd each other. The assumption stands in for a real layer's defects and for reactions on top of it, so the groups' amounts can add up to more than a real face holds. One further run has a single group. Where a layer was calculated in two cells, and its lone fragment binds more strongly in the wider one than in the narrower, that gain is left out, as is any smaller repulsion."}, "checks_against_measurements": ["This model missed our pass mark against published processes (70% of each outcome right, and temperatures within 50 K, better than guessing their median and 75% in order). So did an earlier version, whose cases guided its changes. It ran at its own doses, on flat faces, and is fitted to no case, but wasn't built blind to any. Growth counted, self-limited or not, at any temperature that the paper tried, unless one foreign solid stayed favoured. The figures are rev-vdW-DF2's. Its new cases are too few for a pass. Of 6 processes that grew the metal, it grew it in 3, but all of those are just old cases with one more dose. In 6 that grew an oxide or a nitride, it grew no metal, but nothing else either. For 7 precursors, its temperatures of decomposition were a mean 219 K from the published ones (42% of the absolute temperature; +162 K with its sign), or 120 K (23%; +40 K) if their carbon can become graphite, against 85 K for guessing their median. Many of the published ones are only upper bounds, and one is disputed. On the old cases, which are no test of the changes, it grew the metal in 19 of the 24 that did (RPBE in 4, and rev-vdW-DF2 in 2 if every adsorbate crowds every other), and wrongly in 3 of the 11 that didn't. It was off by 78 K (16%; +58 K) in 18 lowest reported temperatures of growth, against 47 K for guessing, and by 267 K (50%; +255 K) in 8 of decomposition, or 126 K (24%; +37 K) with graphite, against 86 K. Temperatures outside 50 to 650 °C count as those ends, and without graphite 9 of the 15 precursors didn't decompose below 650 °C. Most of the processes that grew the metal burn the ligands of Ru, Rh or Ir, and none confirms the model's growth from a chloride, or of a silicide or an aluminide.", "Against the tabulated enthalpies of 26 whole reactions of 12 precursors (halides, carbonyls and RuO₄), for each molecule of precursor, the mean absolute error was 1.57 eV (47% of the mean size) in rev-vdW-DF2, 1.59 (47%) in r²SCAN+rVV10, 1.94 (57%) in optB88-vdW and 1.76 (52%) in RPBE. Every one was too far uphill in every method, so the methods' spread doesn't show this error. VASP repeated three of them in all but RPBE, and was a further 0.05 to 0.36 eV uphill (2% to 13% of the error). In rev-vdW-DF2, 93 differences between them of over 0.3 eV (5.1 on average) were 15% off, and 95% had the right sign. So rev-vdW-DF2 missed our pass mark (0.5 eV and 15%). For 3 that burn two precursors' ligands, the mean absolute error was 5.53 eV (8.9% of the mean size) in rev-vdW-DF2, 4.46 (7.1%) in r²SCAN+rVV10, 5.67 (9.1%) in optB88-vdW and 4.88 (7.8%) in RPBE. So rev-vdW-DF2 missed our pass mark (the same).", "Against 15 barriers of small molecules on Ru, Rh, Ir and NiAl, derived from measurements (three are those of functionals that match molecular beams, one of them RPBE), the mean absolute error was 0.41 eV (46% of the mean size) in rev-vdW-DF2, 0.50 (55%) in r²SCAN+rVV10, 0.35 (39%) in optB88-vdW and 0.16 (18%) in RPBE. On average rev-vdW-DF2 put the 7 from the gas 0.56 eV (77%) too low, the 5 splittings on the surface 0.29 eV (31%) too low and the 3 recombinations 0.28 eV (22%) too high. In rev-vdW-DF2, 29 differences between them of over 0.2 eV (0.87 on average) were 58% off, and 86% had the right sign. So rev-vdW-DF2 missed our pass mark (0.2 eV and 25%, with differences under 50% off and 85% right in sign). RPBE met it. Trends between faces are barely tested. No measured case had a halogen, a precursor or a large ligand, or was on Mo or a silicide.", "Against 9 binding energies of H, O and small molecules on Ru, Rh and Ir, derived from measurements, the mean absolute error was 0.33 eV (29% of the mean size) in rev-vdW-DF2, 0.49 (43%) in r²SCAN+rVV10, 0.33 (29%) in optB88-vdW and 0.29 (25%) in RPBE. In rev-vdW-DF2, all of them were too strong. RPBE's error is mostly that of NH₃ and two alkanes, which it binds too weakly or not at all. In rev-vdW-DF2, 7 differences between them of over 0.2 eV (0.61 on average) were 25% off, and 100% had the right sign. So rev-vdW-DF2 missed our pass mark (0.2 eV and 25%, with differences under 50% off and 85% right in sign). Trends between faces are barely tested. No measured case had a halogen, a precursor or a large ligand, or was on Mo or a compound."], "this_network": {"fragments": 70, "steps": {"with a saddle": 117, "with no saddle on their lowest proposed path": 2, "with an estimated top": 1}, "layers": 16}, "how_steps_are_given": "Each functional's list is the reaction energy and the barrier (electronic, in eV), and log10 of the rate constant per second at 200, 300 and 400 °C. All are for the bare face, and count from reactants that lie apart, so crowding changes them. A rate is the constant times each reactant's coverage, and a landing's is for one site at its dose's pressure. The bonds and the prefactor are rev-vdW-DF2's, and the prefactor goes with the electronic barrier at 300 °C. The lists of fastest steps rank only scissions, chosen transfers and desorption, and not additions or most other reverse steps, which may be faster.", "cycle": {"simulation": "rev-vdW-DF2's at 100 °C", "outcome": "unlimited growth, with solid C favoured", "its last cycle's balance for each Ru atom, to two figures, without traces but with side reactions, which an endless supply of gas can make huge": "0.33 Ru3(CO)12(g) + 0.17 (CH3)2NNH2(g) → Ru(s) + 0.33 HCN(g) + 4 CO(g) + 0.5 H2(g)", "route": "One closed route along that cycle's net flows, for one unit of Ru. Others run beside it, so its net reaction needn't be the balance. On balance this route takes up no (CH3)2NNH2.", "net": {"reaction": "1/3 Ru3(CO)12(g) → Ru(s) + 4 CO(g)", "electronic energy, and free energy at 200, 300 and 400 °C with each gas at 1 bar, in eV": {"rev-vdW-DF2": [3.2, 0.4, -0.13, -0.66], "r²SCAN+rVV10": [3.44, 0.64, 0.11, -0.41], "optB88-vdW": [3.18, 0.38, -0.15, -0.68], "RPBE": [2.75, -0.05, -0.58, -1.11]}, "agreement": "The functionals disagree on the sign at 300 °C, where they differ by up to 0.69 eV, or 285% of its mean size.", "by_other_methods": {"about": "Enthalpy at 298 K, partly from measurement. The gases and the solid's free atoms are in each method, in Gaussians, with rev-vdW-DF2's vibrations. The atoms condense by their elements' measured enthalpies of sublimation (CRC Handbook, 2000), and a compound forms from its elements in rev-vdW-DF2. It has no spin–orbit coupling, whose lowering of a heavy atom would put deposition further downhill. No rate or simulation uses it. Against the tabulated enthalpies of 12 reductions of gaseous halides and oxides by H₂, the mean absolute error was 0.46 eV (20% of the mean size) in ωB97M-V, 0.55 (23%) in ωB97M(2) and 0.35 (15%) in CCSD(T). So ωB97M-V missed our pass mark (0.5 eV and 15%). On the 26 reactions by which the slabs' methods were checked, the mean absolute error was 0.72 eV (21% of the mean size) in ωB97M-V, 0.85 (25%) in ωB97M(2) and 0.32 (9.4%) in CCSD(T). On the 3 that burn ligands, the mean absolute error was 1.68 eV (2.7% of the mean size) in ωB97M-V, 1.68 (2.7%) in ωB97M(2) and 0.32 (2.1%) in CCSD(T) (on the 1 that gave a value). No scored case had Rh or Ir.", "enthalpy_at_25_°C_eV": {"ωB97M-V": 1.38, "ωB97M(2)": 2.49}}}, "doses": [{"dose": "Ru3(CO)12", "sum": "1/3 Ru3(CO)12(g) → Ru(s) + 4 CO(g)", "steps": [{"step": "Ru3(CO)12(g) → 3 Ru(CO)4*", "times": "1/3", "rev-vdW-DF2": [-8.9, 0.0, 3.5, 3.4, 1.7], "r²SCAN+rVV10": [-10.4, 0.0, 3.5, 3.5, 3.3], "optB88-vdW": [-8.04, 0.0, 3.5, 3.4, 1.8], "RPBE": [-4.17, 0.0, -3.2, -6.9, -9.4]}, {"step": "Ru(CO)4* → Ru(CO)3* + CO*", "rev-vdW-DF2": [-0.49, 0.24, 11.0, 11.5, 11.9], "r²SCAN+rVV10": [-0.46, 0.36, 9.8, 10.5, 11.0], "optB88-vdW": [-0.59, 0.1, 12.5, 12.8, 12.9], "RPBE": [-0.72, 0.0, 13.0, 13.1, 13.1], "bonds_at_the_saddle": "Ru–O 2.75 Å", "log10_prefactor": 13.6}, {"step": "Ru(CO)3* → Ru(CO)2* + CO*", "note": "Its top isn't a converged saddle, but is held where a learned potential's was.", "rev-vdW-DF2": [-0.11, 0.21, 11.0, 11.3, 11.6], "r²SCAN+rVV10": [-0.18, 0.24, 10.7, 11.1, 11.4], "optB88-vdW": [-0.08, 0.23, 10.8, 11.2, 11.5], "RPBE": [-0.05, 0.26, 10.4, 10.9, 11.2], "log10_prefactor": 13.2}, {"step": "Ru(CO)2* → Ru(CO)* + CO*", "rev-vdW-DF2": [0.18, 0.41, 9.1, 9.9, 10.5], "r²SCAN+rVV10": [0.25, 0.51, 8.0, 9.0, 9.7], "optB88-vdW": [0.07, 0.33, 10.0, 10.6, 11.1], "RPBE": [-0.23, 0.13, 12.1, 12.4, 12.6], "bonds_at_the_saddle": "Ru–O 3.27 Å", "log10_prefactor": 13.5}, {"step": "Ru(CO)* → Ru* + CO*", "rev-vdW-DF2": [-0.19, 0.27, 10.0, 10.5, 10.9], "r²SCAN+rVV10": [-0.21, 0.27, 9.9, 10.5, 10.8], "optB88-vdW": [-0.22, 0.26, 10.1, 10.5, 10.9], "RPBE": [-0.22, 0.31, 9.6, 10.2, 10.6], "bonds_at_the_saddle": "Ru–C 2.84 Å", "log10_prefactor": 12.9}, {"step": "CO* → CO(g)", "times": "4", "rev-vdW-DF2": [2.03, 2.03, -5.3, -1.7, 0.8], "r²SCAN+rVV10": [2.22, 2.22, -7.3, -3.4, -0.6], "optB88-vdW": [1.99, 1.99, -4.8, -1.3, 1.1], "RPBE": [1.65, 1.65, -1.2, 1.7, 3.7], "log10_prefactor": 16.2}, {"step": "Ru* → Ru(s)", "reaction_energy_eV": {"rev-vdW-DF2": -1.34, "r²SCAN+rVV10": -1.37, "optB88-vdW": -1.26, "RPBE": -1.24}}]}]}, "competing_reactions": {"fastest_steps_of_each_reactant_and_ligand": {"Ru(CO)4*": [{"step": "Ru(CO)4* → Ru(CO)3* + CO*", "values": "as above"}, {"step": "Ru(CO)4* → Ru(CO)4(g)", "rev-vdW-DF2": [4.19, 4.19, -25.0, -17.3, -11.9], "r²SCAN+rVV10": [4.85, 4.85, -32.2, -23.2, -16.9], "optB88-vdW": [3.91, 3.91, -22.1, -14.8, -9.8], "RPBE": [2.11, 2.11, -3.0, 1.0, 3.7], "log10_prefactor": 19.5}], "(CH3)2NNH2*": [{"step": "(CH3)2NNH2* → N(CH3)2* + NH2*", "rev-vdW-DF2": [-1.45, 0.34, 10.3, 10.8, 11.2], "r²SCAN+rVV10": [-1.55, 0.44, 9.3, 10.0, 10.4], "optB88-vdW": [-1.44, 0.3, 10.7, 11.2, 11.5], "RPBE": [-1.33, 0.34, 10.3, 10.8, 11.2], "bonds_at_the_saddle": "N–N 1.93 Å", "log10_prefactor": 13.8}, {"step": "(CH3)2NNH2* → CH3N(CH2)NH2* + H*", "rev-vdW-DF2": [-0.5, 0.55, 8.1, 8.9, 9.5], "r²SCAN+rVV10": [-0.57, 0.54, 8.2, 9.0, 9.5], "optB88-vdW": [-0.39, 0.66, 7.0, 7.9, 8.6], "RPBE": [-0.31, 0.7, 6.5, 7.6, 8.3], "bonds_at_the_saddle": "C–H 1.45 Å", "log10_prefactor": 13.7}, {"step": "(CH3)2NNH2* → (CH3)2NNH2(g)", "rev-vdW-DF2": [1.81, 1.81, -0.5, 2.6, 4.8], "r²SCAN+rVV10": [2.06, 2.06, -3.3, 0.4, 2.9], "optB88-vdW": [1.81, 1.81, -0.5, 2.6, 4.8], "RPBE": [0.49, 0.49, 13.0, 13.1, 13.1], "log10_prefactor": 18.5}], "CO*": [{"step": "CO* → CO(g)", "values": "as above"}, {"step": "CO* → C* + O*", "rev-vdW-DF2": [-0.25, 2.03, -8.7, -5.1, -2.5], "r²SCAN+rVV10": [-0.44, 2.07, -9.1, -5.4, -2.8], "optB88-vdW": [-0.18, 2.13, -9.8, -5.9, -3.2], "RPBE": [0.21, 2.42, -12.9, -8.5, -5.4], "bonds_at_the_saddle": "C–O 1.77 Å", "log10_prefactor": 12.8}]}, "the_precursor_alone": {"about": "One dose and purge of the precursor on the clean face at 400 °C, in rev-vdW-DF2's simulation.", "gases_given_off_less_taken_up_per_nm2": {"CO(g)": 560000, "Ru(CO)4(g)": -140000, "Ru3(CO)12(g)": -1600}, "left_on_each_nm2": {}, "one_of_its_routes": "Ru(CO)4(g) → Ru(s) + 4 CO(g)", "steps": [{"step": "Ru(CO)4(g) → Ru(CO)4*", "rev-vdW-DF2": [-4.19, 0.0, 0.7, 2.8, 3.7], "r²SCAN+rVV10": [-4.85, 0.0, -1.1, 1.3, 2.9], "optB88-vdW": [-3.91, 0.0, 0.6, 2.7, 3.7], "RPBE": [-2.11, 0.0, 3.7, 3.7, 3.7]}, {"step": "Ru(CO)4* → Ru(CO)3* + CO*", "values": "as above"}, {"step": "Ru(CO)3* → Ru(CO)2* + CO*", "values": "as above"}, {"step": "Ru(CO)2* → Ru(CO)* + CO*", "values": "as above"}, {"step": "Ru(CO)* → Ru* + CO*", "values": "as above"}, {"step": "CO* → CO(g)", "times": "4", "values": "as above"}, {"step": "Ru* → Ru(s)", "values": "as above"}]}, "by_thermodynamics": {"about": "Each reactant's most favourable overall reaction by itself or with the film, whatever its rate, among the calculated solids and this network's gases, by rev-vdW-DF2's free energy at 300 °C.", "Ru3(CO)12": {"reaction": "Ru3(CO)12(g) → 3 Ru(s) + 6 C(s) + 6 CO2(g)", "electronic energy, and free energy at 200, 300 and 400 °C with each gas at 1 bar, in eV": {"rev-vdW-DF2": [-5.62, -7.98, -8.47, -8.93], "r²SCAN+rVV10": [-5.62, -7.99, -8.47, -8.94], "optB88-vdW": [-5.04, -7.4, -7.89, -8.35], "RPBE": [-4.58, -6.95, -7.43, -7.9]}, "agreement": "The functionals agree on the sign at 300 °C, where they differ by up to 1.04 eV, or 13% of its mean size."}, "(CH3)2NNH2": {"reaction": "(CH3)2NNH2(g) → N2(g) + 2 CH4(g)", "electronic energy, and free energy at 200, 300 and 400 °C with each gas at 1 bar, in eV": {"rev-vdW-DF2": [-1.71, -3.26, -3.54, -3.81], "r²SCAN+rVV10": [-1.76, -3.32, -3.59, -3.87], "optB88-vdW": [-1.83, -3.38, -3.66, -3.94], "RPBE": [-2.3, -3.86, -4.13, -4.41]}, "agreement": "The functionals agree on the sign at 300 °C, where they differ by up to 0.59 eV, or 16% of its mean size."}}, "decomposition_in_the_gas": {"method": "Single points in Gaussian bases in our DFT code, on PBE0-D3(BJ) structures, for the single steps that a search with the learned potential OrbMol-v2 found likeliest. Saddles have transition-state theory's rates, and bonds that break without one a ceiling, from rejoining at every collision. The rates are for 10 Pa of the vapour in 100 Pa of N2, and are forward ones alone, so less is lost where the products rejoin. Surfaces, chains and routes of several steps aren't counted, and can be far faster. Against 5 measured rates of silanes' and aluminium alkyls' eliminations at high pressure, the rates were off by a mean factor of 18.1 in ωB97M-V, 19.8 in PBE0-D3(BJ) and 86.0 in r²SCAN-D4. As free-energy barriers, in ωB97M-V, 8 differences between them of over 0.2 eV (0.68 on average) were 29% off, and 100% had the right sign. So ωB97M-V missed our pass mark (tenfold, with differences under 50% off and 85% right in sign). No transition metal's rate was checked, nor the slowing at low pressure. These rates aren't in the simulation.", "Ru3(CO)12": {"fastest_at_400_°C": "Ru(CO)4 → Ru(CO)3 + CO", "log10 of a ceiling on the calculated channels' forward rate per second at 200, 300 and 400 °C": {"ωB97M-V": [-1.8, 1.8, 3.9], "PBE0-D3(BJ)": [0.5, 3.7, 4.4], "r²SCAN-D4": [1.1, 4.1, 5.3], "ωB97M(2)": [-1.0, 2.4, 4.8]}, "notes_on_the_results": {"doubts": ["The splitting of Ru3(CO)12 isn't counted as decomposition. In ωB97M-V, under 0.1% of the formula units in 10 Pa are single Ru(CO)4 at 100 °C, and 94.7% at 400 °C. The total lacks their reactions with each other, and the oligomers' own channels, but for a neutral ligand's loss."]}}, "(CH3)2NNH2": {"fastest_at_400_°C": "(CH3)2NNH2 → N(CH3)2 + NH2", "log10 of a ceiling on the calculated channels' forward rate per second at 200, 300 and 400 °C": {"ωB97M-V": [-9.6, -4.9, -1.7], "PBE0-D3(BJ)": [-8.5, -4.0, -1.1], "r²SCAN-D4": [-6.3, -2.5, 0.1], "ωB97M(2)": [-10.2, -5.3, -2.0], "CCSD(T)": [-9.4, -4.7, -1.6]}}}}, "simulated_growth": {"about": "Simulated every 25 °C. Growth is the metal's atoms a nm² in the last cycle, and counts from 0.15. It's unlimited, as in chemical vapour deposition, if it's over 30 or if a dose of the precursor by itself still deposits over a quarter as much after 200 to 1,900 s of it, on the shared steps, which lack any traps or routes that this cycle's add. That deposit may then still be changing, by tenfold or more. What one reactant deposits otherwise is named at about that share, and etching is a net loss of the metal. Such rates assume an endless supply of gas. Self-limited growth needn't be saturated, since the cycle may clear the residues that stop a reactant by itself. A window is where growth is self-limited, the metal's share of the deposit is within 9 at.% of the film's, the precursor doesn't go on depositing with its residues, and no foreign solid is named. One is named only if it's favoured at the end of every dose (in unlimited growth, of the precursor's), among the elements and the incomplete set of compounds, nearly all binary, that were calculated. The face also has to hold over one atom a nm² of each of its foreign elements, even if only in whole ligands, so a solid may be favoured within a window too. Of several, the one that gains most for each of its atoms is named, though another may be more stable. All four functionals put every checked deposition from a halide, a carbonyl or RuO4 too far uphill, by about half of its enthalpy's mean size, so a lack of growth, or etching, may be false even where they agree.", "doubt": "The precursor's carbon has no sink in the model's main runs, so any that stays shuts the face, and limits the growth by assumption. A lack of deposition by the precursor alone, or a window's upper end, is therefore no sign that it's stable. In the other limit, if its carbon can also become graphite with no barrier, which may be too easy, the precursor alone first goes on depositing at 100 °C in rev-vdW-DF2. Only bare C atoms and chains become graphite, so any other fragments can jam the face, and delay that by over 100 K.", "rev-vdW-DF2": {"outcomes": {"50 to 75 °C": "no growth of Ru, with solid C favoured", "100 to 650 °C": "unlimited growth, with solid C favoured"}, "°C": [100, 150, 200, 250, 300, 350, 400], "Ru in a cycle": [0.22, 25, 760, 10000, 110000, 190000, 140000], "Ru from the precursor alone, with no sink for its carbon": [1.7, 39, 1200, 18000, 160000, 190000, 140000], "Ru from the precursor alone, if its residues can form solids, and its carbon graphite, with no barrier": [1.7, 39, 1200, 18000, 160000, 190000, 140000], "still_changing_in_the_last_cycle": "75 and 225 °C", "earlier_cycles_that_did_grow_where_the_last_doesn't,_if_ten_or_more": {"75 °C": 51}, "C left in broken ligands by its first dose": [0, 0, 0, 0, 0, 0, 0], "at_75_°C_where_the_cycles_give_no_growth": {"left_on_each_nm2": {"CCO*": 7.9, "N*": 4.6, "NH*": 3.8, "H*": 3.6}, "most_limiting_step": "CO* → CO(g), in the dose and purge of Ru3(CO)12. Its barrier on the bare face is 2.03 eV. Made ten times faster both ways, it raises the growth a few cycles later from 0.1 to 0.36, the most of 16 tried that pile up no residue. Over the last 20 of 200 more cycles the mean growth is 0.094 with that haste, and 0.046 without."}}, "r²SCAN+rVV10": {"outcomes": {"50 to 125 °C": "no growth of Ru, with solid C favoured", "150 to 650 °C": "unlimited growth, with solid C favoured"}, "°C": [100, 150, 200, 250, 300, 350, 400], "Ru in a cycle": [0.14, 0.9, 63, 1500, 17000, 130000, 220000], "Ru from the precursor alone, with no sink for its carbon": [0.059, 4.5, 86, 1800, 22000, 170000, 220000], "Ru from the precursor alone, if its residues can form solids, and its carbon graphite, with no barrier": [0.059, 4.5, 86, 1800, 22000, 170000, 220000], "earlier_cycles_that_did_grow_where_the_last_doesn't,_if_ten_or_more": {"100 °C": 20, "125 °C": 21}, "C left in broken ligands by its first dose": [0, 0, 0, 0, 0, 0, 0.009], "at_125_°C_where_the_cycles_give_no_growth": {"left_on_each_nm2": {"CCO*": 9.6, "NH*": 9.0, "H*": 3.4, "N*": 1.5}, "most_limiting_step": "CO* → CO(g), in the dose and purge of Ru3(CO)12. Its barrier on the bare face is 2.22 eV. Made ten times faster both ways, it raises the growth a few cycles later from 0.095 to 0.52, the most of 14 tried that pile up no residue. Over the last 20 of 200 more cycles the mean growth is 0.55 with that haste, and 0.095 without."}}, "optB88-vdW": {"outcomes": {"50 to 75 °C": "no growth of Ru, with solid C favoured", "100 to 650 °C": "unlimited growth, with solid C favoured"}, "°C": [100, 150, 200, 250, 300, 350, 400], "Ru in a cycle": [0.57, 69, 1100, 17000, 180000, 200000, 140000], "Ru from the precursor alone, with no sink for its carbon": [2.2, 130, 3200, 42000, 250000, 200000, 140000], "Ru from the precursor alone, if its residues can form solids, and its carbon graphite, with no barrier": [2.2, 130, 3200, 42000, 250000, 200000, 140000], "still_changing_in_the_last_cycle": "200 °C", "C left in broken ligands by its first dose": [0, 0, 0, 0, 0, 0, 0], "at_75_°C_where_the_cycles_give_no_growth": {"left_on_each_nm2": {"NH*": 11, "CCO*": 9.1, "CH*": 1.3, "H*": 0.41}, "most_limiting_step": "CO* → CO(g), in the dose and purge of Ru3(CO)12. Its barrier on the bare face is 1.99 eV. Made ten times faster both ways, it raises the growth a few cycles later from 0.053 to 0.28, the most of 17 tried that pile up no residue. Over the last 20 of 200 more cycles the mean growth is 0.26 with that haste, and 0.053 without."}}, "RPBE": {"outcomes": {"50 to 350 °C": "unlimited growth, with solid C favoured", "375 to 650 °C": "unlimited growth"}, "°C": [100, 150, 200, 250, 300, 350, 400], "Ru in a cycle": [1000, 18000, 130000, 160000, 150000, 140000, 140000], "Ru from the precursor alone, with no sink for its carbon": [1200, 21000, 140000, 160000, 150000, 140000, 140000], "Ru from the precursor alone, if its residues can form solids, and its carbon graphite, with no barrier": [1200, 21000, 140000, 160000, 150000, 140000, 140000], "C left in broken ligands by its first dose": [0, 0, 0, 0, 0, 0, 0]}, "rev-vdW-DF2, if every adsorbate crowds every other": {"50 °C": "no growth of Ru", "75 to 250 °C": "unlimited growth, with solid C favoured", "275 to 425 °C": "unlimited growth", "450 to 500 °C": "unlimited growth, with solid C favoured", "525 to 650 °C": "unlimited growth"}}, "one_simulated_cycle": {"about": "Cycle 100 of rev-vdW-DF2's simulation at 100 °C, on each nm². Only the largest amounts are given.", "doses": [{"dose": "Ru3(CO)12", "gases_given_off_less_taken_up": {"CO(g)": 0.83, "Ru3(CO)12(g)": -0.073, "H2(g)": 0.034, "HCN(g)": 0.0089}, "left_after_its_purge": {"CCO*": 9.2, "NH*": 8.7, "N*": 1.6, "H*": 1.5, "CH*": 1.1, "CO*": 0.35}}, {"dose": "(CH3)2NNH2", "gases_given_off_less_taken_up": {"H2(g)": 0.075, "HCN(g)": 0.064, "CO(g)": 0.049, "(CH3)2NNH2(g)": -0.037}, "left_after_its_purge": {"CCO*": 9.1, "NH*": 8.7, "N*": 1.6, "H*": 1.5, "CH*": 1.1, "CO*": 0.36}}]}, "simulated_window_up_to_400_°C": {"rev-vdW-DF2": "none", "r²SCAN+rVV10": "none", "optB88-vdW": "none", "RPBE": "none", "agreement": "No functional has one.", "rev-vdW-DF2, if every adsorbate crowds every other": "none"}}